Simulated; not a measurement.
{"step": "Ti(NH2)F3* → TiF3* + NH2*", "face": "TiN(100)", "about": "Part of a network of reactions for the thermal atomic layer deposition of TiN on itself. The slab was cut from the crystal at rev-vdW-DF2's lattice (a = 4.230 Å), and is 6.4 Å thick, with its lowest 50% of atoms held and N and Ti outermost. In rev-vdW-DF2 it had the lowest surface energy of 6 endings with the film's own formula, of 6 low-index faces that aren't polar, each in its smallest cell. In rev-vdW-DF2's tests of this slab with Cl, CO and an adatom, a finer k-mesh than the energies' moved an energy of adsorption by up to 0.03 eV (1.4%), a wider cell (where the site was the same) by 0.010 eV (0.5%), and more held layers by 0.12 eV (6.2%), where the percentages are of those energies' mean size. Its low work function can bring the program's warning of density in the vacuum, but 7.5 Å more vacuum moved the energies of NH₃, NH₂ and Br by under 0.001 eV (0.1% of their binding). Vibrations are taken on a rigid slab, so by the reduced mass the stretch of a bond to one of its N, other than H's, can be a quarter or more too low.", "method": "Plane-wave PAW DFT in our DFT code. rev-vdW-DF2 made the structures and vibrations, from starts that learned potentials proposed, and r²SCAN+rVV10, optB88-vdW and RPBE are single points on those structures. optB88-vdW is close kin to rev-vdW-DF2, so their agreement shows little, and RPBE has no dispersion, so it binds large fragments too weakly. A star marks what is adsorbed. Each fragment is alone in its cell on a clean face, where a film that grows is crowded and rough. Energies are electronic, with no zero-point energy unless they say so. The slab is Ti48N48, with its lowest 48 atoms held, in a cell of 1.07 nm² by 22.5 Å, with a dipole correction. Its k-mesh is 2×2 shifted for structures and 3×3 for energies, which are extrapolated from a Gaussian smearing of 0.2 eV. Each energy had a search for lower electronic states. rev-vdW-DF2's also tested for a magnet, and the other methods have spin only where it found one. Wavenumbers are with the slab held still, so by the reduced mass the stretch of a bond to one of its atoms is too low, by up to about half where that atom is much the lighter. Reactants and products are each at their lowest found, and apart, from runs that aren't among those timed here. Atoms count as bonded within 1.22 times the sum of their covalent radii plus 0.1 Å, and hollows of different stacking aren't told apart.", "search": "The learned potential PET-MAD began 18 scans and 40 guesses with the bonds half made, and refined the lowest, which it also tried at 24 other places. Another learned potential climbed from 32 copies of the lowest tops. DFT tried 4 of the lowest paths, and a lower one may exist. Moves between sites and conformers are taken to be faster than the step. One calculator jumped between all these structures, which is the likely cause of any warning on its trajectory's energy.", "known_errors": ["Against 15 barriers of small molecules on Ru, Rh, Ir and NiAl, derived from measurements (three are those of functionals that match molecular beams, one of them RPBE), the mean absolute error was 0.41 eV (46% of the mean size) in rev-vdW-DF2, 0.50 (55%) in r²SCAN+rVV10, 0.35 (39%) in optB88-vdW and 0.16 (18%) in RPBE. On average rev-vdW-DF2 put the 7 from the gas 0.56 eV (77%) too low, the 5 splittings on the surface 0.29 eV (31%) too low and the 3 recombinations 0.28 eV (22%) too high. In rev-vdW-DF2, 29 differences between them of over 0.2 eV (0.87 on average) were 58% off, and 86% had the right sign. So rev-vdW-DF2 missed our pass mark (0.2 eV and 25%, with differences under 50% off and 85% right in sign). RPBE met it. Trends between faces are barely tested. No measured case had a halogen, a precursor or a large ligand, or was on Mo or a silicide.", "In all 26 whole reactions that were checked against tabulated enthalpies (of metal halides, carbonyls and RuO₄), all four methods put the way from the gaseous precursor to the film too far uphill, by a mean 1.6 to 1.9 eV a molecule (47% to 57% of the mean size). Their spread doesn't show this error, and how it's shared among the steps is unknown.", "A random 162 steps were searched again on PET-MAD alone, about three times as hard and from another seed. In rev-vdW-DF2 its top was over 0.1 eV lower (about 14% of a typical barrier) in 24, and that much higher in 11. Only 10 of the lower ones were converged saddles that lead to the products, and those were at most 0.5 eV lower.", "As a test of the program alone, VASP made r²SCAN+rVV10 single points on the same structures for 1099 steps of smaller fragments without spin. Its barriers differed from our DFT code's by a mean 0.004 eV (0.6% of their mean size), and by at most 0.03."], "outcome": "The top is a saddle that was converged on DFT's forces, with a negative curvature along its mode. DFT relaxations from its two sides gave the structures before and after it. Those could stop at 0.05 eV/Å, so either may be a shelf and no true minimum.", "top_above_the_reactants_eV": {"rev-vdW-DF2": 1.91, "r²SCAN+rVV10": 2.06, "optB88-vdW": 1.89, "RPBE": 1.76, "range": "0.30 eV, 16% of their mean size (0.17 eV without RPBE)"}, "reaction_energy_eV": {"rev-vdW-DF2": 1.79, "r²SCAN+rVV10": 1.93, "optB88-vdW": 1.77, "RPBE": 1.55, "range": "0.38 eV, 22% of their mean size (0.16 eV without RPBE)", "signs": "agree"}, "rates": {"about": "By transition-state theory, at kT/h over the highest in free energy of the top and the two sides, with no tunnelling, diffusion or count of equivalent paths. Where two fragments meet, a constant is per site, and is to be multiplied by both coverages. The adsorbate's atoms vibrate harmonically on a rigid slab, with imaginary modes and those under 50 cm⁻¹ raised to that, which understates the entropy of what is loosely bound.", "°C": [200, 300, 400], "forward": {"rev-vdW-DF2_zero_point_change_to_the_top_eV": -0.06, "rev-vdW-DF2_prefactor_over_the_top_at_300_°C_per_s": "3.5e+13", "log10_rate_constant_per_s": {"rev-vdW-DF2": [-6.3, -2.8, -0.3], "r²SCAN+rVV10": [-7.8, -4.0, -1.4], "optB88-vdW": [-6.1, -2.6, -0.1], "RPBE": [-4.7, -1.4, 0.9], "range": [3.1, 2.6, 2.3], "range_without_RPBE": [1.7, 1.4, 1.3]}}, "backward": {"rev-vdW-DF2_zero_point_change_to_the_top_eV": 0.01, "rev-vdW-DF2_prefactor_over_the_top_at_300_°C_per_s": "1.9e+12", "log10_rate_constant_per_s": {"rev-vdW-DF2": [10.9, 11.1, 11.3], "r²SCAN+rVV10": [10.8, 11.0, 11.2], "optB88-vdW": [10.9, 11.1, 11.3], "RPBE": [9.9, 10.3, 10.6], "range": [1.0, 0.8, 0.7], "range_without_RPBE": [0.1, 0.1, 0.1]}}}, "in_rev-vdW-DF2": {"apart": {"Ti(NH2)F3*": "Ti to 1 N and 4 Ti; F to 1 Ti (×3); N to 1 Ti", "TiF3*": "Ti to 1 N and 4 Ti; F to 1 Ti (×3)", "NH2*": "N to 1 Ti"}, "along_the_path": {"before": {"eV_against_the_top_on_the_structures_mesh": -1.95, "parting_Ti1–N5_Å": 2.06, "bonded": "Ti to 1 N and 4 Ti; F to 1 Ti (×3); N to 1 Ti"}, "top": {"eV_against_the_top_on_the_structures_mesh": 0.0, "parting_Ti1–N5_Å": 4.31, "bonded": "Ti to 1 N and 4 Ti; F to 1 Ti (×3); N to 1 Ti"}, "after": {"eV_against_the_top_on_the_structures_mesh": -0.17, "parting_Ti1–N5_Å": 5.16, "bonded": "Ti to 1 N and 4 Ti; F to 1 Ti (×3); N to 1 Ti"}}, "at_the_top": {"bonds_to_the_slab_Å": {"Ti1–N(s)": [1.92], "Ti1–Ti(s)": [2.64, 2.96, 2.97, 3.34], "F2–Ti(s)": [2.24], "F3–Ti(s)": [2.24], "F4–Ti(s)": [2.21], "N5–Ti(s)": [2.03]}, "own_bonds_Å": {"Ti1–F2": 1.9, "Ti1–F3": 1.91, "Ti1–F4": 1.89, "N5–H6": 1.02, "N5–H7": 1.02}, "bader_charge_e": -0.93, "bader_charges_e": {"Ti1": 1.81, "F2": -0.74, "F3": -0.74, "F4": -0.71, "N5": -1.2, "H6": 0.33, "H7": 0.34}, "work_function_eV": {"clean": 3.17, "with_it": 3.56}, "d_band_centre_of_the_bonded_atoms_when_clean_eV": 0.79, "largest_move_of_a_slab_atom_Å": 0.26, "wavenumbers_cm-1": "78i 102 113 130 152 166 169 192 214 220 333 407 418 456 488 557 561 590 1479 3375 3477", "structure_Å": "Ti1 0.00 0.00 1.90; F2 -0.11 -1.88 2.15; F3 -0.83 1.70 2.14; F4 1.83 0.36 2.15; N5 -4.25 0.71 1.97; H6 -4.73 0.09 2.62; H7 -3.66 1.36 2.50; Ti(s) -2.63 -0.51 -0.11; Ti(s) -0.83 2.05 -0.07; Ti(s) 1.75 0.33 -0.05; Ti(s) 0.01 -2.24 -0.06; N(s) -0.43 -0.10 0.03; Ti(s) -4.95 1.14 0.10"}}, "run_times": ["a search for a fragment's poses with the learned potential PET-MAD (103 atoms): 582 s on 16 vCPUs (AMD EPYC).", "a search for a step's saddles with the learned potential PET-MAD (103 atoms): 829 s on 16 vCPUs (Intel Xeon).", "rev-vdW-DF2 search for a saddle and its ends in our DFT code, with the learned potential PET-MAD choosing the steps, 2 runs (103 atoms): 836 to 2,941 s each on 16 vCPUs (AMD EPYC, Intel Xeon).", "rev-vdW-DF2 relaxation of a slab in our DFT code (96 atoms): 72 s on 16 vCPUs (Intel Xeon).", "rev-vdW-DF2 single point on a slab in our DFT code, with a search for lower electronic states, 3 runs (96 to 103 atoms): 50 to 424 s each on 16 vCPUs (AMD EPYC, Intel Xeon).", "r²SCAN+rVV10 single point on a slab in our DFT code, with a search for lower electronic states, 2 runs (96 to 103 atoms): 131 to 640 s each on 16 vCPUs (AMD EPYC, Intel Xeon).", "optB88-vdW single point on a slab in our DFT code, with a search for lower electronic states, 2 runs (96 to 103 atoms): 57 to 105 s each on 16 vCPUs (AMD EPYC, Intel Xeon).", "RPBE single point on a slab in our DFT code, with a search for lower electronic states, 2 runs (96 to 103 atoms): 47 to 58 s each on 16 vCPUs (Intel Xeon).", "searches for saddles and their ends with a learned potential, and not DFT (103 atoms): 22 s on one shared H100.", "rev-vdW-DF2 force constants of an adsorbate by finite differences in our DFT code, 2 runs (103 atoms): 417 to 768 s each on 16 vCPUs (AMD EPYC, Intel Xeon)."]}